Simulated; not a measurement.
{"fragment": "Ni(Me-amd)2", "formula": "NiC8H18N4", "abbreviations": {"Me-amd": "N,N'-dimethylacetamidinate, C4H9N2"}, "face": "Ni(111)", "about": "Part of a network of reactions for the thermal atomic layer deposition of Ni on itself. The slab was cut from the crystal at rev-vdW-DF2's lattice (a = 3.497 Å), and is 6.1 Å thick, with its lowest 50% of atoms held. It's a magnet in rev-vdW-DF2, with up to 0.7 μB on an atom, and the learned potentials that proposed its structures take no spin. In rev-vdW-DF2's tests of this slab with Cl, CO and an adatom, a finer k-mesh than the energies' moved an energy of adsorption by up to 0.01 eV (0.8%), a wider cell (where the site was the same) by 0.007 eV (0.4%), and more held layers by 0.01 eV (0.6%), where the percentages are of those energies' mean size. r²SCAN+rVV10 makes the clean slab a stronger magnet than rev-vdW-DF2 does (0.81 μB an atom against 0.65), and can stand apart on it: counted from CH₄ and H₂, it puts a C atom 0.48 eV higher, against at most 0.13 on the pure metals without spin.", "method": "Plane-wave PAW DFT. rev-vdW-DF2 made the structures and vibrations, from starts that learned potentials proposed, and r²SCAN+rVV10, optB88-vdW and RPBE are single points on those structures. optB88-vdW is close kin to rev-vdW-DF2, so their agreement shows little, and RPBE has no dispersion, so it binds large fragments too weakly. A star marks what is adsorbed. Each fragment is alone in its cell on a clean face, where a film that grows is crowded and rough. Energies are electronic, with no zero-point energy unless they say so. The slab is Ni100, with its lowest 50 atoms held, in a cell of 1.32 nm² by 25 Å, with a dipole correction. Its k-mesh is 2×2 shifted for structures and 2×2 shifted for energies, which are extrapolated from a Gaussian smearing of 0.2 eV. Each energy had a search for lower electronic states. rev-vdW-DF2's also tested for a magnet, and the other methods have spin only where it found one. Free molecules and solids were relaxed in rev-vdW-DF2 too, in cells and meshes of their own, and each method has one cutoff for them and the slab. Atoms count as bonded within 1.22 times the sum of their covalent radii plus 0.1 Å, and hollows of different stacking aren't told apart. Wavenumbers are with the slab held still, so by the reduced mass the stretch of a bond to one of its atoms is too low, by up to about half where that atom is much the lighter.", "search": "The learned potential PET-MAD relaxed 112 starts, which were made by bringing the free molecule down onto the face, and as that could put its centre on the slab, 72 more that were docked. It then tried 96 changes to the lowest. Another learned potential relaxed 144 more starts. DFT relaxed 4 of the proposed structures.", "known_errors": ["Against 9 binding energies of H, O and small molecules on Ru, Rh and Ir, derived from measurements, the mean absolute error was 0.33 eV (29% of the mean size) in rev-vdW-DF2, 0.49 (43%) in r²SCAN+rVV10, 0.33 (29%) in optB88-vdW and 0.29 (25%) in RPBE. In rev-vdW-DF2, all of them were too strong. RPBE's error is mostly that of NH₃ and two alkanes, which it binds too weakly or not at all. In rev-vdW-DF2, 7 differences between them of over 0.2 eV (0.61 on average) were 25% off, and 100% had the right sign. So rev-vdW-DF2 missed our pass mark (0.2 eV and 25%, with differences under 50% off and 85% right in sign). Trends between faces are barely tested. No measured case had a halogen, a precursor or a large ligand, or was on Mo or a compound.", "In all 26 whole reactions that were checked against tabulated enthalpies (of metal halides, carbonyls and RuO₄), all four methods put the way from the gaseous precursor to the film too far uphill, by a mean 1.6 to 1.9 eV a molecule (47% to 57% of the mean size). Their spread doesn't show this error, and how it's shared among the steps is unknown.", "A random 75 early fragments were searched again, about three times as hard and from another seed. In rev-vdW-DF2 that found a state over 0.1 eV lower (3% of a mean formation energy) in 6 of them, by at most 0.8 eV. The larger ones among them had had about 50 to 65 starts on PET-MAD, where later ones have 112."], "adsorption_energy_eV": {"reaction": "Ni(Me-amd)2(g) → Ni(Me-amd)2*", "rev-vdW-DF2": -3.37, "r²SCAN+rVV10": -3.81, "optB88-vdW": -3.37, "RPBE": 0.29, "range": "4.10 eV, 151% of their mean size (0.44 eV without RPBE)", "signs": "differ, but only by RPBE's"}, "formation_energy_eV": {"reaction": "Ni(solid) + 8 CH4(g) + 4 NH3(g) → Ni(Me-amd)2* + 13 H2(g)", "rev-vdW-DF2": 7.07, "r²SCAN+rVV10": 7.88, "optB88-vdW": 6.84, "RPBE": 12.38, "range": "5.54 eV, 65% of their mean size (1.04 eV without RPBE)", "signs": "agree"}, "desorption": {"about": "Whole, by detailed balance with an ideal gas, assuming that every collision sticks with no barrier, on 15 sites a nm². It may react sooner. The adsorbate's atoms vibrate harmonically on a rigid slab, with imaginary modes and those under 50 cm⁻¹ raised to that, which understates the entropy of what is loosely bound.", "°C": [200, 300, 400], "rev-vdW-DF2_zero_point_change_on_adsorbing_eV": 0.05, "free_energy_of_adsorption_at_10_Pa_eV": {"rev-vdW-DF2": [-1.4, -0.98, -0.57], "r²SCAN+rVV10": [-1.84, -1.43, -1.02], "optB88-vdW": [-1.4, -0.99, -0.58]}, "log10_rate_constant_per_s": {"rev-vdW-DF2": [-11.2, -5.0, -0.6], "r²SCAN+rVV10": [-15.9, -8.9, -4.0], "optB88-vdW": [-11.2, -5.0, -0.7], "range": [4.7, 3.9, 3.4]}, "unbound_at_this_structure_or_too_weakly_bound_for_a_rate_in": ["RPBE"]}, "in_rev-vdW-DF2": {"bonded": "Ni to 2 Ni; N to 1 Ni (×4); C to 1 Ni (×2)", "bonds_to_the_slab_Å": {"Ni1–Ni(s)": [2.5, 2.5], "N6–Ni(s)": [1.94], "C7–Ni(s)": [2.02], "N12–Ni(s)": [1.98], "N21–Ni(s)": [1.98], "C22–Ni(s)": [2.02], "N27–Ni(s)": [1.94]}, "own_bonds_Å": {"Ni1–N6": 1.95, "C2–N6": 1.47, "N6–C7": 1.45, "C7–C8": 1.51, "Ni1–N12": 1.88, "C7–N12": 1.44, "N12–C13": 1.46, "Ni1–N21": 1.88, "C17–N21": 1.46, "N21–C22": 1.44, "C22–C23": 1.51, "Ni1–N27": 1.95, "C22–N27": 1.45, "N27–C28": 1.47}, "bader_charge_e": -0.52, "bader_charges_e": {"Ni1": 0.75, "C2": 0.32, "N6": -0.96, "C7": 0.52, "C8": 0.02, "N12": -0.98, "C13": 0.32, "C17": 0.31, "N21": -0.98, "C22": 0.52, "C23": 0.02, "N27": -0.96, "C28": 0.32}, "work_function_eV": {"clean": 5.34, "with_it": 3.74}, "d_band_centre_of_the_bonded_atoms_when_clean_eV": -1.46, "moment_of_the_cell_μB": {"clean": 64.57, "with_it": 62.04}, "largest_move_of_a_slab_atom_Å": 0.19, "wavenumbers_cm-1": "88 90 98 135 157 165 167 173 188 194 206 237 244 248 250 254 262 281 301 303 311 328 335 336 345 376 426 440 468 518 528 539 561 563 578 716 722 837 838 987 991 1011 1012 1065 1070 1072 1073 1079 1084 1114 1114 1121 1122 1174 1179 1221 1223 1339 1340 1376 1377 1381 1384 1400 1401 1404 1405 1415 1416 1423 1427 1427 1430 1440 1445 2848 2848 2880 2881 2892 2892 2925 2926 2947 2948 3003 3003 3009 3013 3029 3029 3036 3036", "poses_and_their_eV_above_it_on_the_structures_mesh": [["Ni to 2 Ni; N to 1 Ni (×4); C to 1 Ni (×2)", 0.0], ["Ni to 3 Ni; N to 1 Ni (×4); C to 1 Ni (×2)", 0.32], ["Ni to 1 Ni; N to 1 Ni (×4); C to 1 Ni (×2)", 0.35]], "structure_Å": "Ni1 0.00 0.00 2.13; C2 2.43 -1.61 2.96; H3 1.95 -2.58 2.81; H4 3.51 -1.74 2.76; H5 2.30 -1.29 4.01; N6 1.84 -0.64 2.03; C7 2.37 0.71 2.02; C8 3.43 1.08 3.03; H9 4.31 0.44 2.92; H10 3.04 0.98 4.06; H11 3.76 2.12 2.88; N12 1.15 1.47 1.96; C13 1.08 2.73 2.71; H14 0.11 3.21 2.52; H15 1.19 2.54 3.79; H16 1.87 3.43 2.39; C17 -1.08 -2.72 2.72; H18 -1.19 -2.53 3.80; H19 -1.87 -3.43 2.40; H20 -0.11 -3.20 2.53; N21 -1.15 -1.48 1.96; C22 -2.37 -0.71 2.02; C23 -3.42 -1.08 3.03; H24 -3.76 -2.11 2.88; H25 -3.03 -0.97 4.07; H26 -4.30 -0.43 2.92; N27 -1.84 0.64 2.02; C28 -2.43 1.61 2.95; H29 -3.51 1.74 2.74; H30 -2.29 1.29 4.00; H31 -1.95 2.59 2.80; Ni(s) -0.65 -1.24 0.06; Ni(s) 0.66 1.24 0.06; Ni(s) 1.87 -1.10 0.15; Ni(s) 3.10 1.04 0.17; Ni(s) -3.09 -1.05 0.17; Ni(s) -1.86 1.09 0.13"}, "run_times": ["a search for a fragment's poses with the learned potential PET-MAD (131 atoms): 3,185 s on 16 vCPUs (AMD EPYC).", "relaxations with a learned potential, and not DFT (131 atoms): 57 s on one shared H100.", "rev-vdW-DF2 relaxation of a slab, 5 runs (100 to 131 atoms): 535 to 2,707 s each on 16 vCPUs (AMD EPYC, Intel Xeon).", "rev-vdW-DF2 single point on a slab, with a search for lower electronic states, 3 runs (100 to 131 atoms): 323 to 577 s each on 16 vCPUs (AMD EPYC, Intel Xeon).", "r²SCAN+rVV10 single point on a slab, with a search for lower electronic states, 2 runs (100 to 131 atoms): 732 to 1,067 s each on 16 vCPUs (AMD EPYC, Intel Xeon).", "optB88-vdW single point on a slab, with a search for lower electronic states, 2 runs (100 to 131 atoms): 526 to 1,033 s each on 16 vCPUs (Intel Xeon).", "RPBE single point on a slab, with a search for lower electronic states, 2 runs (100 to 131 atoms): 331 to 389 s each on 16 vCPUs (AMD EPYC, Intel Xeon).", "rev-vdW-DF2 force constants of an adsorbate by finite differences in the DFT code, 6 runs (131 atoms): 1,877 to 2,284 s each on 16 vCPUs (AMD EPYC)."]}